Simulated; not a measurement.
{"material": "amorphous SiO₂/largely crystalline HfO₂ with an oxide layer of 75% V and 25% Be", "family": "dipole layers between amorphous silica and largely crystalline hafnia", "design": {"dopant": "Be", "codopant": "V", "share": 75}, "added_cations_1e14_per_cm2": {"Be": 1.81, "V": 5.44}, "method": "Learned potentials made this structure. NEP89 quenched the two films, and PET-MAD relaxed them, and then, with every mass set to 25 u, melted the middle of the stack at 5000 K, held it at 3200 K for 4.5 ps, cooled it to 1400 K in 9 ps and then to 100 K, and relaxed it. r²SCAN at 500 eV (PAW, Γ point, dipole correction) then relaxed it for up to 12 steps, towards 0.12 eV/Å. Atoms tagged 0 stayed where the potentials put them, and those tagged 2 moved as one body. The undoped stacks' and crystalline oxides' values were calculated beforehand in the DFT code, with the same PAW files. A threshold shift is the vacuum step of a blank, which is the same stack with a layer of HfO₂, less this stack's.", "check_against_measurements": "This method missed its check: for six elements, differences between mean shifts were 0.32 V off, where 0.25 was allowed and predicting no change gives 0.44. That supports a large change's direction, and not its size. The other quantities are unchecked. No measured shift was compared for Be. No measured shift was compared for V.", "limits": "There is no silicon channel, gate metal or fixed charge, and the layer was put at the interface by hand. The potentials have no explicit long-range electrostatics. PET-MAD's energies favour large dipoles more than r²SCAN's do, so it probably exaggerates differences between layers. The slab's free faces can set its gap. The melt's height is fixed by an assumed volume for each oxide, which the added thickness mostly repeats.", "note": "This is one small glass. Its step scatters from glass to glass by 0.6 to 1.2 V, depending on the layer, so only the mean of many is a prediction. A state's shares are as the DFT code divides it among the atoms, and another division would give other shares.", "zero_of_the_shifts": "The blank only adds HfO₂ to HfO₂, which should shift nothing, yet its vacuum step lies 0.26 ± 0.05 V from that of the stack with no layer, for an unknown cause. So the zero of these shifts is unsure by about that much, and those from the blank were mostly more negative than the measured ones.", "threshold_shift_of_all_cells_V": {"mean": 0.0, "standard_error": 0.072, "cells": 127, "mean_from_the_stack_with_no_layer": 0.265}, "r2SCAN": {"vacuum_step_hafnia_less_silica_eV": -1.647, "slab_gap_eV": 1.863, "highest_filled_state_shares": {"O": 0.93, "Si": 0.04, "Hf": 0.0, "Be": 0.01, "V": 0.02}, "lowest_empty_state_shares": {"O": 0.24, "Si": 0.0, "Hf": 0.04, "Be": 0.0, "V": 0.72}, "threshold_shift_V": 0.098, "largest_force_left_eV_per_angstrom": 0.118, "dopants": {"Be": {"effective_coordination_number": 2.84, "oxygen_bond_angstrom": 1.536, "share_of_its_oxygens_on_Si": 0.5, "share_of_its_oxygens_on_Hf": 0.17}, "V": {"effective_coordination_number": 3.97, "oxygen_bond_angstrom": 1.731, "share_of_its_oxygens_on_Si": 0.17, "share_of_its_oxygens_on_Hf": 0.52}}, "Si_O_Si_bridges": 44, "oxygens_on_one_Si": 8, "O_O_bonds": 0}, "structure_from_the_learned_potentials": {"cell_angstrom": [10.5, 10.5, 30.0], "elements": "O O Si O O O O O O O Si O O O Si Si O O Si Si O O Si Si O O Si O Si Si O Si Si Si Si Si O Si Si O Si O Si O O O O O Si O O O O O O Si O O O O O O O Si O O Si O O O O O Hf O O Hf O O O O O Hf Hf Hf O Hf O O O O Hf O O O Hf O O Hf Hf O O O O O O O Hf O O O Hf Hf Hf O O O O O O O O Hf O O O Hf Hf Hf O Hf O Hf O O Hf O O O O Hf Hf Hf O O O Be O O V V O V O O O O O O O O V V O O Be O O V O", "tags": "0101110100101101000010010111110001110000000001010000111101111101111110002112122122111122222122111122112112122111211221212211211212222112112212211111111111111111111111111", "positions_angstrom": [[8.918, 8.432, 8.628], [2.989, 0.017, 12.359], [9.775, 1.052, 7.395], [8.012, 10.285, 10.395], [9.504, 8.052, 11.104], [5.543, 0.598, 11.305], [4.837, 8.443, 8.226], [0.551, 5.86, 10.934], [6.283, 1.078, 8.842], [0.777, 1.049, 6.807], [6.357, 8.104, 12.167], [5.702, 6.305, 5.798], [0.587, 0.341, 11.257], [4.755, 6.554, 10.178], [7.134, 6.383, 6.67], [1.453, 9.957, 12.318], [3.78, 4.45, 5.543], [2.109, 9.531, 5.682], [1.842, 8.138, 6.524], [5.511, 2.351, 8.196], [7.261, 8.902, 13.221], [2.535, 3.349, 7.497], [4.111, 5.93, 6.194], [7.844, 3.873, 10.63], [6.579, 3.515, 7.974], [1.35, 8.336, 12.013], [0.484, 1.524, 10.158], [4.143, 4.842, 12.067], [0.193, 7.209, 11.787], [8.383, 8.715, 10.139], [4.159, 5.885, 7.818], [8.142, 3.76, 7.696], [2.794, 3.078, 9.066], [1.251, 0.436, 15.151], [3.154, 4.418, 13.267], [1.124, 4.33, 11.065], [8.94, 2.442, 7.095], [2.239, 0.499, 6.38], [9.228, 8.556, 7.038], [8.087, 7.658, 6.268], [5.133, 6.892, 8.661], [8.111, 5.044, 6.671], [3.501, 2.99, 6.232], [4.367, 2.756, 9.265], [4.866, 2.257, 6.722], [0.135, 3.023, 10.78], [2.849, 6.98, 5.875], [6.412, 4.611, 10.657], [3.508, 9.333, 8.556], [3.264, 0.193, 7.662], [6.653, 6.576, 8.212], [2.259, 8.384, 8.093], [6.992, 8.044, 10.638], [1.724, 4.07, 12.545], [3.819, 3.268, 14.113], [4.272, 10.079, 11.478], [0.204, 7.961, 6.58], [2.286, 4.316, 9.937], [7.567, 2.293, 10.839], [6.065, 6.536, 12.462], [4.873, 8.752, 12.131], [0.842, 10.186, 13.785], [8.663, 4.085, 9.207], [6.856, 0.914, 10.371], [3.555, 9.76, 10.071], [8.594, 4.515, 11.978], [5.344, 5.606, 11.353], [1.953, 1.764, 9.52], [0.02, 1.345, 15.648], [9.102, 10.183, 6.786], [2.8, 1.732, 5.45], [9.939, 0.973, 9.015], [10.369, 7.99, 24.124], [4.892, 10.284, 20.625], [8.624, 5.184, 20.944], [6.869, 2.742, 24.126], [1.999, 6.532, 17.029], [1.622, 4.036, 24.498], [3.369, 1.267, 22.736], [5.24, 5.234, 20.945], [10.367, 9.242, 22.54], [3.369, 2.741, 24.124], [1.491, 1.659, 19.633], [10.27, 9.119, 20.426], [3.36, 6.338, 19.586], [8.642, 4.902, 17.489], [8.619, 1.597, 24.55], [3.369, 6.518, 22.738], [6.87, 6.517, 22.738], [8.617, 9.286, 24.498], [8.619, 5.405, 23.025], [4.701, 2.346, 16.418], [10.37, 6.52, 22.734], [1.618, 1.595, 24.548], [8.746, 2.123, 15.498], [8.364, 7.949, 20.483], [1.907, 3.985, 16.254], [10.359, 4.241, 20.415], [3.369, 7.991, 24.125], [5.118, 1.595, 24.55], [5.64, 7.875, 20.257], [1.395, 0.07, 20.914], [10.368, 1.268, 22.737], [5.324, 10.248, 17.784], [10.209, 5.48, 18.783], [5.12, 6.845, 24.55], [6.942, 9.527, 20.283], [6.868, 9.241, 22.541], [10.368, 3.992, 22.544], [1.428, 9.66, 16.284], [4.792, 1.272, 19.135], [8.651, 1.218, 18.804], [6.87, 7.99, 24.125], [1.507, 7.895, 20.688], [1.566, 5.259, 20.963], [5.115, 4.036, 24.499], [8.615, 4.037, 24.5], [0.379, 8.372, 18.537], [6.869, 1.268, 22.738], [4.987, 3.44, 18.765], [8.621, 6.845, 24.55], [5.119, 0.155, 23.025], [8.739, 0.027, 20.836], [6.762, 1.329, 19.566], [3.369, 3.991, 22.54], [3.469, 4.322, 20.335], [6.975, 6.284, 20.364], [1.618, 0.156, 23.023], [7.21, 5.608, 18.571], [5.119, 5.406, 23.026], [5.118, 9.285, 24.498], [8.617, 0.156, 23.025], [6.868, 3.99, 22.542], [7.881, 9.711, 18.505], [3.582, 8.279, 20.497], [1.617, 9.286, 24.496], [6.994, 3.875, 16.478], [7.786, 0.962, 16.89], [3.369, 9.24, 22.541], [10.369, 2.741, 24.126], [1.429, 6.637, 18.973], [1.618, 5.406, 23.026], [1.618, 6.845, 24.55], [8.018, 1.098, 14.07], [7.803, 6.229, 14.18], [7.304, 10.24, 14.018], [6.958, 8.089, 16.584], [4.43, 5.112, 16.6], [6.715, 9.925, 16.879], [5.357, 3.742, 17.053], [9.094, 2.948, 17.68], [1.583, 9.7, 17.951], [9.179, 6.458, 16.363], [6.306, 10.185, 15.289], [2.894, 8.736, 18.635], [10.029, 2.326, 20.074], [2.653, 1.119, 15.166], [2.815, 5.688, 14.288], [9.092, 8.86, 15.231], [0.145, 0.251, 18.679], [2.706, 5.338, 16.019], [8.993, 5.251, 13.522], [3.435, 2.195, 20.32], [2.623, 0.689, 18.265], [3.64, 2.215, 15.157], [10.228, 6.465, 13.214], [9.255, 4.053, 14.715], [8.196, 7.574, 15.496], [1.7, 3.643, 19.264]]}, "structure_after_r2SCAN": {"cell_angstrom": [10.5, 10.5, 30.0], "elements": "O O Si O O O O O O O Si O O O Si Si O O Si Si O O Si Si O O Si O Si Si O Si Si Si Si Si O Si Si O Si O Si O O O O O Si O O O O O O Si O O O O O O O Si O O Si O O O O O Hf O O Hf O O O O O Hf Hf Hf O Hf O O O O Hf O O O Hf O O Hf Hf O O O O O O O Hf O O O Hf Hf Hf O O O O O O O O Hf O O O Hf Hf Hf O Hf O Hf O O Hf O O O O Hf Hf Hf O O O Be O O V V O V O O O O O O O O V V O O Be O O V O", "tags": "0101110100101101000010010111110001110000000001010000111101111101111110002112122122111122222122111122112112122111211221212211211212222112112212211111111111111111111111111", "positions_angstrom": [[8.918, 8.432, 8.628], [2.991, -0.037, 12.368], [9.775, 1.052, 7.395], [8.003, 10.28, 10.382], [9.464, 8.059, 11.118], [5.534, 0.576, 11.301], [4.837, 8.443, 8.226], [0.477, 5.891, 10.807], [6.283, 1.078, 8.842], [0.777, 1.049, 6.807], [6.379, 8.077, 12.127], [5.702, 6.305, 5.798], [0.592, 0.359, 11.293], [4.755, 6.544, 10.182], [7.134, 6.383, 6.67], [1.451, 9.927, 12.326], [3.78, 4.45, 5.543], [2.109, 9.531, 5.682], [1.842, 8.138, 6.524], [5.511, 2.351, 8.196], [7.338, 8.88, 13.101], [2.535, 3.349, 7.497], [4.111, 5.93, 6.194], [7.84, 3.85, 10.617], [6.579, 3.515, 7.974], [1.331, 8.313, 11.974], [0.487, 1.521, 10.162], [4.19, 4.78, 12.052], [0.163, 7.196, 11.741], [8.365, 8.712, 10.127], [4.159, 5.885, 7.818], [8.142, 3.76, 7.696], [2.794, 3.078, 9.066], [1.358, 0.214, 15.239], [3.141, 4.243, 13.148], [1.081, 4.379, 10.977], [8.94, 2.442, 7.095], [2.239, 0.499, 6.38], [9.228, 8.556, 7.038], [8.087, 7.658, 6.268], [5.133, 6.892, 8.661], [8.111, 5.044, 6.671], [3.501, 2.99, 6.232], [4.367, 2.756, 9.265], [4.866, 2.257, 6.722], [0.131, 3.036, 10.744], [2.849, 6.98, 5.875], [6.424, 4.606, 10.626], [3.508, 9.333, 8.556], [3.264, 0.193, 7.662], [6.653, 6.576, 8.212], [2.259, 8.384, 8.093], [6.966, 8.029, 10.579], [1.66, 4.239, 12.473], [3.568, 2.839, 13.691], [4.277, 10.045, 11.485], [0.204, 7.961, 6.58], [2.28, 4.342, 9.897], [7.556, 2.277, 10.85], [6.117, 6.504, 12.446], [4.891, 8.72, 12.135], [0.881, 10.098, 13.822], [8.663, 4.085, 9.207], [6.841, 0.901, 10.372], [3.556, 9.74, 10.075], [8.599, 4.477, 11.964], [5.363, 5.589, 11.341], [1.96, 1.765, 9.534], [0.175, 1.165, 15.788], [9.102, 10.183, 6.786], [2.8, 1.732, 5.45], [9.939, 0.973, 9.015], [10.552, 7.495, 24.231], [5.116, 9.801, 20.712], [8.782, 4.691, 21.035], [7.051, 2.247, 24.234], [2.213, 6.067, 17.101], [1.804, 3.54, 24.606], [3.551, 0.772, 22.844], [5.394, 4.692, 21.024], [10.55, 8.746, 22.648], [3.551, 2.246, 24.232], [1.707, 1.216, 19.724], [10.542, 8.723, 20.509], [3.52, 5.902, 19.68], [8.818, 4.569, 17.666], [8.802, 1.101, 24.658], [3.551, 6.023, 22.846], [7.052, 6.022, 22.846], [8.8, 8.79, 24.606], [8.802, 4.91, 23.133], [5.053, 2.255, 15.752], [10.552, 6.024, 22.842], [1.8, 1.099, 24.656], [8.883, 1.933, 15.548], [8.495, 7.437, 20.528], [2.527, 3.526, 16.301], [10.53, 3.778, 20.498], [3.552, 7.496, 24.233], [5.301, 1.1, 24.657], [5.791, 7.37, 20.396], [1.637, -0.387, 21.009], [10.551, 0.773, 22.845], [5.473, 10.112, 17.774], [10.401, 5.12, 18.927], [5.302, 6.35, 24.658], [7.175, 8.977, 20.408], [7.05, 8.745, 22.649], [10.55, 3.497, 22.651], [1.471, 9.358, 16.308], [5.152, 0.907, 19.3], [8.846, 0.846, 18.942], [7.053, 7.495, 24.233], [1.707, 7.456, 20.773], [1.73, 4.799, 21.087], [5.297, 3.54, 24.606], [8.798, 3.542, 24.608], [0.544, 7.956, 18.608], [7.052, 0.773, 22.846], [5.303, 2.783, 18.382], [8.804, 6.349, 24.658], [5.301, -0.341, 23.133], [8.935, -0.484, 20.954], [7.032, 1.04, 19.802], [3.551, 3.496, 22.648], [3.551, 3.932, 20.495], [7.115, 5.771, 20.472], [1.8, -0.34, 23.13], [7.289, 5.151, 18.651], [5.301, 4.91, 23.133], [5.301, 8.79, 24.606], [8.8, -0.339, 23.133], [7.051, 3.495, 22.65], [7.964, 9.376, 18.597], [3.762, 7.881, 20.547], [1.799, 8.79, 24.604], [7.414, 3.491, 16.367], [8.042, 0.663, 16.978], [3.552, 8.744, 22.648], [10.552, 2.246, 24.234], [1.613, 6.239, 19.011], [1.8, 4.91, 23.133], [1.8, 6.35, 24.658], [8.188, 0.926, 14.133], [7.872, 6.041, 14.305], [7.472, 10.072, 14.028], [7.015, 7.819, 16.711], [4.856, 4.867, 16.555], [6.893, 9.674, 16.933], [5.69, 3.354, 16.783], [9.286, 2.652, 17.984], [1.73, 9.309, 17.974], [9.302, 6.139, 16.533], [6.54, 9.94, 15.343], [3.054, 8.332, 18.681], [10.268, 1.834, 20.258], [2.807, 0.809, 15.28], [3.039, 5.361, 14.374], [9.143, 8.528, 15.298], [0.299, -0.197, 18.824], [3.1, 4.999, 16.084], [9.073, 5.129, 13.512], [3.682, 1.842, 20.347], [2.684, 0.284, 18.253], [3.648, 1.981, 14.911], [10.245, 6.395, 13.154], [9.474, 3.864, 14.565], [8.286, 7.241, 15.682], [1.84, 3.208, 19.358]]}, "run_times": ["melt and quench of 2 cells with the learned potential PET-MAD, 64 runs (169 atoms): 3,076 to 5,686 s each on 4 vCPUs (AMD EPYC, Intel Xeon).", "r²SCAN relaxation, 127 runs (169 atoms): 107 to 1,197 s each on 16 vCPUs (AMD EPYC, Intel Xeon).", "HSE06 single point, 4 runs (169 atoms): 589 to 665 s each on 16 vCPUs (AMD EPYC)."]}